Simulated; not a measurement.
{"formula": "BiOCl", "space_group": "P4/nmm", "property": "orbital make-up of the electronic states", "method": {"name": "r²SCAN+rVV10, with Löwdin's projections of the states", "program": "our DFT code", "known_error": "In our tests on 61 crystals, our DFT code and VASP agreed within 0.05 eV on a centre and 1 point on a share nine times in ten, but another choice of orbitals often changes a share by 10 to 60% of itself, and typically moves a centre by 0.1 eV, or by 0.3 for an early metal's d and 0.7 for a metal's p."}, "notes": ["Our DFT code projects the states on free atoms' orbitals, made orthogonal by Löwdin's method, and our own script averages over energy, so counts and shares are approximate.", "A shell's centre is the mean energy of the middle 80% of its filled states, over all its element's atoms, and its marks are the means around their 10% and 90% points. Its count includes its share of the bonds, so a formally empty shell has one too.", "What a shell has below the lowest energy that is counted, as in the 2s bands of N, O and F, is left out, so its count can be short.", "Energies are from the valence-band top, and states are counted down to −12 eV, or −17 for Bi 6s. A shell may have gaps between its marks, so its centre is a mean and needn't be a level. Weight in a distant band can pull a mark far out, and the centre too.", "The shares of the highest filled and the lowest empty state are means over any states that are degenerate with them. Those within 0.3 eV can differ, since a flatter band nearby can outweigh that state.", "The rest of the states lies in shells that aren't named, such as most elements' outer s, or in no orbital, as between the atoms.", "These states are calculated without spin–orbit coupling, which would split Bi 6p.", "The remaining notes are on the crystal's structure and ground state.", "Without spin–orbit coupling, a wide gap in r²SCAN+rVV10 of an oxide of Bi is typically within about 10% of the measured edge of absorption.", "With spin–orbit coupling a gap in r²SCAN+rVV10 is usually too narrow, so it needn't be nearer the real one than the gap without."], "values": {"filled_shells": {"Bi 6s": {"electrons_per_atom": 1.8, "centre_eV": -8.13, "lower_mark_eV": -9.8, "upper_mark_eV": -0.8}, "Bi 6p": {"electrons_per_atom": 1.3, "centre_eV": -3.33, "lower_mark_eV": -4.7, "upper_mark_eV": -1.4}, "O 2p": {"electrons_per_atom": 5.0, "centre_eV": -2.52, "lower_mark_eV": -6.0, "upper_mark_eV": -0.7}, "Cl 3p": {"electrons_per_atom": 5.5, "centre_eV": -1.52, "lower_mark_eV": -3.5, "upper_mark_eV": -0.5}}, "shares_within_0.3_eV_of_the_valence_band_top_percent": {"Cl 3p": 46, "O 2p": 33, "Bi 6s": 17, "Bi 6p": 3, "the rest": 1}, "shares_within_0.3_eV_of_the_conduction_band_bottom_percent": {"Bi 6p": 77, "O 2p": 2, "Cl 3p": 2, "the rest": 19}, "shares_of_the_highest_filled_state_percent": {"Cl 3p": 47, "O 2p": 31, "Bi 6s": 18, "Bi 6p": 2, "the rest": 1}, "shares_of_the_lowest_empty_state_percent": {"Bi 6p": 80, "Cl 3p": 1, "the rest": 19}}, "structure": {"origin_choice": 2, "cell": {"a": 3.887, "c": 7.377}, "sites": [["Bi", "2c", 0.25, 0.25, 0.17], ["O", "2a", 0.75, 0.25, 0], ["Cl", "2c", 0.25, 0.25, 0.6492]], "relaxed_in": "r²SCAN+rVV10", "starting_structure": "a measured one from the Crystallography Open Database"}, "ground_state": {"method": "r²SCAN+rVV10", "program": "our DFT code", "energy_above_hull_meV_per_atom": 0, "magnetic_order": "none"}, "run_times": {"this_property": ["Our DFT code, r²SCAN+rVV10 single point with density of states (6 atoms, 196 k-points, 1,568-point k-mesh for the density of states): 7 s on 16 vCPUs (AMD EPYC)."]}}